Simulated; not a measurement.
{"layers_of": "CH2CHCH2", "formula": "C3H5", "series": "Only the coverage changes.", "face": "NiSi(010)", "about": "Part of a network of reactions for the thermal atomic layer deposition of NiSi on itself. The slab was cut from the crystal at rev-vdW-DF2's lattice (a = 5.156, b = 3.364, c = 5.600 Å), and is 6.7 Å thick, with its lowest 40% of atoms held and Ni and Si outermost. In rev-vdW-DF2 its surface energy is 16% above that of the lowest face that was tried, (111), at chemical potentials midway between those of the film's equilibria with its two neighbouring solids. In rev-vdW-DF2's tests of this slab with Cl, CO and an adatom, a finer k-mesh than the energies' moved an energy of adsorption by up to 0.01 eV (0.9%), a wider cell (where the site was the same) by 0.05 eV (3.9%), and more held layers by 0.03 eV (2.3%), where the percentages are of those energies' mean size. Large adsorbates in the wide cell also shift the top atoms sideways, by up to 0.5 Å, which those tests don't cover. ", "method": "Plane-wave PAW DFT in our DFT code. rev-vdW-DF2 made the structures and vibrations, from starts that learned potentials proposed, and r²SCAN+rVV10, optB88-vdW and RPBE are single points on those structures. optB88-vdW is close kin to rev-vdW-DF2, so their agreement shows little. RPBE has no dispersion, so it binds large fragments too weakly, to the slab and to each other. A star marks what is adsorbed. Energies are electronic, with no zero-point energy unless they say so. PET-MAD ran with D3 dispersion. The slab is Ni40Si40, with its lowest 32 atoms held, in a cell of 1.16 nm² by 25 Å, with a dipole correction. Its k-mesh is 2×2 shifted for structures and 3×3 shifted for energies, which are extrapolated from a Gaussian smearing of 0.2 eV. Each energy had a search for lower electronic states. rev-vdW-DF2's also tested for a magnet, and the other methods have spin only where it found one. Each layer is the lowest that was found with every copy whole and touching the slab, and with no atom of the slab over about 1.8 Å from its site. It has to repeat with the cell, so an order that doesn't fit is missed. Copies may not come within bonding distance, of about 1.25 single bonds, except by metal, Si or B atoms, or as bare P. Nothing here tests a layer against breaking up, or against a compound of the film.", "known_errors": ["Against 9 binding energies of H, O and small molecules on Ru, Rh and Ir, derived from measurements, the mean absolute error was 0.33 eV (29% of the mean size) in rev-vdW-DF2, 0.49 (43%) in r²SCAN+rVV10, 0.33 (29%) in optB88-vdW and 0.29 (25%) in RPBE. In rev-vdW-DF2, all of them were too strong. RPBE's error is mostly that of NH₃ and two alkanes, which it binds too weakly or not at all. In rev-vdW-DF2, 7 differences between them of over 0.2 eV (0.61 on average) were 25% off, and 100% had the right sign. So rev-vdW-DF2 missed our pass mark (0.2 eV and 25%, with differences under 50% off and 85% right in sign). Trends between faces are barely tested. No measured case had a halogen, a precursor or a large ligand, or was on Mo or a compound.", "Against the 7 densest layers seen in vacuum on Ru and Rh, the mean absolute error was 0.10 of a layer (17% of the mean size) in rev-vdW-DF2, 0.14 (23%) in r²SCAN+rVV10, 0.10 (17%) in optB88-vdW and 0.08 (14%) in RPBE. Ours end where one more molecule binds by under 30 kT, partly at assumed temperatures, and Cl's and Br's were 56% and 31% too dense in rev-vdW-DF2, though slow sticking may limit the measured ones. Against 2 measured falls of binding with coverage on Ru, the mean absolute error was 0.18 eV (41% of the mean size) in rev-vdW-DF2, 0.15 (34%) in r²SCAN+rVV10, 0.18 (40%) in optB88-vdW and 0.07 (16%) in RPBE. So rev-vdW-DF2 met our pass mark (20% in the layers, and 0.2 eV and 50% in the falls). No measured case was of a large ligand, or on Mo or a compound.", "For 42 random fragments and faces, a search twice as long from another seed differed by 0.010 eV a copy on average over 216 counts (4% of their mean change with coverage), and 0.24 at worst, where no atom of the slab had moved by over 0.8 Å. Where one had, it was 0.037 eV a copy on average over 69 counts (11% of their mean change with coverage), and 0.23 at worst.", "In 54 random cases with no spin in the narrower cells, VASP's r²SCAN+rVV10 gave the changes in a copy's mean energy with coverage within 0.011 eV of this program's on average (2.4% of their mean size), and 0.05 eV at worst."], "search": "At each count the learned potential PET-MAD began 80 to 112 relaxations, of ordered and random arrangements and of changes to the lowest. Another learned potential also ranked the lowest, with short anneals. DFT relaxed up to 4 of each count, and a lower one may exist.", "reaction": "3 CH4(g) → CH2CHCH2* + 3.5 H2(g)", "how_to_read": "A further copy's energy is the mean for those added since the row before. Structures have z from the clean slab's highest atom, and leave out H. Distances between copies leave out H.", "clean_face_in_rev-vdW-DF2": {"sides_Å": [[11.2, 0.0], [-5.6, 10.31]], "repeats_of_its_smallest_cell": 4, "work_function_eV": 5.01, "highest_atoms_Å": "Si 0.46 4.22 -1.63; Si 6.07 4.22 -1.63; Si 0.46 9.38 -1.63; Si 6.07 9.37 -1.63; Si 2.33 1.64 -1.63; Si 7.93 1.64 -1.63; Si 2.33 6.80 -1.62; Si -3.27 6.80 -1.63; Ni 4.52 2.54 -1.64; Ni -1.08 2.54 -1.64; Ni 4.52 7.70 -1.64; Ni -1.08 7.70 -1.64; Ni 3.88 5.13 -1.64; Ni -1.72 5.12 -1.64; Ni 3.88 10.28 -1.64; Ni -1.72 10.28 -1.65; Si 5.20 0.91 -0.01; Si -0.39 0.91 -0.01; Si 5.21 6.07 -0.01; Si -0.39 6.07 -0.01; Si 3.19 3.49 0.00; Si 8.79 3.49 0.00; Si 3.19 8.65 0.00; Si -2.41 8.65 0.00; Ni 1.06 2.65 -0.09; Ni 6.66 2.65 -0.09; Ni 1.06 7.81 -0.09; Ni 6.66 7.81 -0.09; Ni 1.74 0.07 -0.09; Ni 7.34 0.07 -0.09; Ni 1.74 5.23 -0.09; Ni 7.34 5.23 -0.09"}, "layers": [{"copies": 1, "per_nm²": 0.9, "each_further_copy_eV": {"rev-vdW-DF2": 1.59, "r²SCAN+rVV10": 1.55, "optB88-vdW": 1.62, "RPBE": 2.73, "range": "1.18 eV, 63% of their mean size (0.07 eV without RPBE)", "signs": "agree"}, "in_rev-vdW-DF2": {"copies_by_their_bonds": {"C to 1 Si (×3)": 1}, "bonds_to_the_slab_Å": {"C–Si": "1.92 to 1.99"}, "mean_bader_charge_e": -1.73, "work_function_eV": 4.51, "largest_move_of_a_slab_atom_Å": 0.28, "structure_Å": "C 4.64 10.10 1.75; C 4.10 8.64 1.59; C 5.15 7.52 1.61"}}, {"copies": 2, "per_nm²": 1.7, "mean_of_all_copies_eV": {"rev-vdW-DF2": 1.61, "r²SCAN+rVV10": 1.62, "optB88-vdW": 1.62, "RPBE": 2.73}, "in_rev-vdW-DF2": {"copies_by_their_bonds": {"C to 1 Si (×2); C to 2 Ni": 1, "C to 1 Si (×3)": 1}, "bonds_to_the_slab_Å": {"C–Ni": "2.07 to 2.19", "C–Si": "1.92 to 1.96"}, "to_the_nearest_other_copy_Å": "3.71", "mean_bader_charge_e": -1.62, "work_function_eV": 4.31, "largest_move_of_a_slab_atom_Å": 1.19, "structure_Å": "C -2.85 11.26 1.57; C -1.44 10.68 1.64; C -1.52 9.14 1.70; C -0.82 4.91 1.70; C -1.55 3.54 1.62; C -0.72 2.24 1.74"}}, {"copies": 3, "per_nm²": 2.6, "mean_of_all_copies_eV": {"rev-vdW-DF2": 1.68, "r²SCAN+rVV10": 1.68, "optB88-vdW": 1.71, "RPBE": 2.88}, "in_rev-vdW-DF2": {"copies_by_their_bonds": {"C to 1 Si (×3)": 2, "C to 1 Si (×2); C to 2 Ni": 1}, "bonds_to_the_slab_Å": {"C–Ni": "2.04 to 2.30", "C–Si": "1.92 to 2.00"}, "to_the_nearest_other_copy_Å": "3.60 to 4.28", "mean_bader_charge_e": -1.64, "work_function_eV": 3.8, "largest_move_of_a_slab_atom_Å": 0.26, "structure_Å": "C 3.83 2.40 1.75; C 4.34 0.94 1.57; C 3.31 -0.19 1.60; C -1.77 4.09 1.81; C -0.56 5.01 1.69; C 0.76 4.27 1.51; C 4.57 10.19 1.72; C 4.08 8.70 1.58; C 5.13 7.58 1.64"}}, {"copies": 4, "per_nm²": 3.5, "each_further_copy_eV": {"rev-vdW-DF2": 2.43, "r²SCAN+rVV10": 2.7, "optB88-vdW": 2.39, "RPBE": 4.1, "range": "1.71 eV, 59% of their mean size (0.31 eV without RPBE)", "signs": "agree"}, "mean_of_all_copies_eV": {"rev-vdW-DF2": 1.87, "r²SCAN+rVV10": 1.93, "optB88-vdW": 1.88, "RPBE": 3.19}, "in_rev-vdW-DF2": {"copies_by_their_bonds": {"C to 1 Ni; C to 1 Si (×2)": 4}, "bonds_to_the_slab_Å": {"C–Ni": "2.03 to 2.05", "C–Si": "1.92 to 1.97"}, "to_the_nearest_other_copy_Å": "3.32 to 3.56", "mean_bader_charge_e": -1.42, "work_function_eV": 4.24, "largest_move_of_a_slab_atom_Å": 0.22, "structure_Å": "C 2.71 5.89 1.55; C 4.19 5.50 1.58; C 4.22 3.96 1.60; C 2.71 10.99 1.60; C 4.18 10.59 1.61; C 4.22 9.06 1.58; C 0.01 3.27 1.70; C -1.33 3.99 1.61; C -1.18 5.52 1.59; C -2.87 11.01 1.60; C -1.40 10.62 1.61; C -1.36 9.08 1.62"}}, {"copies": 5, "per_nm²": 4.3, "each_further_copy_eV": {"rev-vdW-DF2": 2.75, "r²SCAN+rVV10": 2.94, "optB88-vdW": 2.71, "RPBE": 3.87, "range": "1.16 eV, 38% of their mean size (0.23 eV without RPBE)", "signs": "agree"}, "mean_of_all_copies_eV": {"rev-vdW-DF2": 2.04, "r²SCAN+rVV10": 2.13, "optB88-vdW": 2.04, "RPBE": 3.32}, "in_rev-vdW-DF2": {"copies_by_their_bonds": {"C to 1 Si (×2); C to 2 Ni": 2, "C to 1 Ni (×2); C to 1 Si": 1, "C to 1 Ni; C to 1 Si (×2)": 1, "C to 1 Si": 1}, "bonds_to_the_slab_Å": {"C–Ni": "2.04 to 2.32", "C–Si": "1.91 to 1.98"}, "to_the_nearest_other_copy_Å": "3.27 to 3.39", "mean_bader_charge_e": -1.12, "work_function_eV": 3.78, "largest_move_of_a_slab_atom_Å": 0.23, "structure_Å": "C -1.75 3.86 1.69; C -0.59 4.85 1.62; C 0.79 4.22 1.45; C 0.95 7.72 2.25; C -0.05 8.62 1.89; C -1.52 8.38 1.81; C 5.74 3.17 1.62; C 4.24 2.85 1.64; C 4.16 1.33 1.61; C 9.41 -0.84 1.73; C 10.64 0.04 1.57; C 11.96 -0.72 1.41; C 6.53 6.47 3.23; C 5.20 6.52 3.10; C 4.39 6.13 1.89"}}, {"copies": 6, "per_nm²": 5.2, "each_further_copy_eV": {"rev-vdW-DF2": 3.87, "r²SCAN+rVV10": 4.18, "optB88-vdW": 3.67, "RPBE": 4.93, "range": "1.26 eV, 30% of their mean size (0.51 eV without RPBE)", "signs": "agree"}, "mean_of_all_copies_eV": {"rev-vdW-DF2": 2.35, "r²SCAN+rVV10": 2.48, "optB88-vdW": 2.32, "RPBE": 3.59}, "in_rev-vdW-DF2": {"copies_by_their_bonds": {"C to 1 Si": 3, "C to 1 Ni (×2); C to 1 Si": 1, "C to 1 Si (×2); C to 2 Ni; H to 1 Ni": 1, "C to 1 Ni; C to 1 Si (×2)": 1}, "bonds_to_the_slab_Å": {"C–Ni": "2.01 to 2.19", "C–Si": "1.92 to 1.96", "H–Ni": "1.81"}, "to_the_nearest_other_copy_Å": "3.10 to 3.29", "mean_bader_charge_e": -0.91, "work_function_eV": 3.86, "largest_move_of_a_slab_atom_Å": 0.26, "structure_Å": "C 3.61 8.47 1.96; C 5.00 8.63 2.47; C 5.35 9.10 3.68; C -1.89 8.47 1.96; C -0.49 8.64 2.44; C -0.11 9.30 3.54; C 7.43 5.43 2.26; C 6.22 4.81 1.97; C 4.95 5.60 1.83; C 1.34 5.97 3.71; C 0.98 5.38 2.57; C -0.37 5.39 1.94; C 10.00 1.38 1.74; C 8.89 2.39 1.59; C 7.54 1.71 1.35; C 4.33 1.41 1.73; C 3.31 2.53 1.58; C 1.91 1.97 1.40"}}, {"copies": 7, "per_nm²": 6.1, "each_further_copy_eV": {"rev-vdW-DF2": 4.88, "r²SCAN+rVV10": 5.34, "optB88-vdW": 4.8, "RPBE": 6.09, "range": "1.29 eV, 24% of their mean size (0.54 eV without RPBE)", "signs": "agree"}, "mean_of_all_copies_eV": {"rev-vdW-DF2": 2.71, "r²SCAN+rVV10": 2.89, "optB88-vdW": 2.67, "RPBE": 3.95}, "in_rev-vdW-DF2": {"copies_by_their_bonds": {"C to 1 Ni; C to 1 Si (×2)": 2, "C to 1 Si": 2, "C to 1 Si (×2); C to 2 Ni": 1, "C to 2 Ni; H to 1 Ni": 1, "C to 1 Ni": 1}, "bonds_to_the_slab_Å": {"C–Ni": "2.01 to 2.35", "C–Si": "1.91 to 1.98", "H–Ni": "1.77"}, "to_the_nearest_other_copy_Å": "3.16 to 3.29", "mean_bader_charge_e": -0.84, "work_function_eV": 4.15, "largest_move_of_a_slab_atom_Å": 0.28, "structure_Å": "C 9.93 1.53 1.76; C 8.93 2.68 1.62; C 7.51 2.16 1.49; C 4.42 1.29 1.71; C 3.39 2.41 1.62; C 1.98 1.87 1.45; C 3.38 8.14 2.04; C 3.35 9.05 3.22; C 2.30 9.37 4.00; C 5.95 6.22 4.02; C 6.12 5.60 2.84; C 5.05 5.30 1.85; C -4.80 9.09 1.71; C -4.14 9.16 3.02; C -4.30 10.11 3.97; C -1.52 6.55 1.55; C -1.41 8.07 1.59; C 0.06 8.42 1.57; C 1.18 5.00 2.21; C 1.90 4.54 3.40; C 2.48 5.33 4.33"}}, {"copies": 8, "per_nm²": 6.9, "each_further_copy_eV": {"rev-vdW-DF2": 4.36, "r²SCAN+rVV10": 4.73, "optB88-vdW": 4.12, "RPBE": 5.4, "range": "1.28 eV, 28% of their mean size (0.61 eV without RPBE)", "signs": "agree"}, "mean_of_all_copies_eV": {"rev-vdW-DF2": 2.92, "r²SCAN+rVV10": 3.12, "optB88-vdW": 2.85, "RPBE": 4.13}, "in_rev-vdW-DF2": {"copies_by_their_bonds": {"C to 1 Si": 6, "C to 1 Ni; C to 1 Si; C to 2 Ni": 2}, "bonds_to_the_slab_Å": {"C–Ni": "2.04 to 2.19", "C–Si": "1.91 to 2.00"}, "to_the_nearest_other_copy_Å": "2.92 to 3.19", "mean_bader_charge_e": -0.65, "work_function_eV": 3.98, "largest_move_of_a_slab_atom_Å": 0.3, "structure_Å": "C 7.32 6.65 1.57; C 6.69 5.43 1.88; C 5.21 5.35 1.71; C 0.50 6.58 4.16; C 0.60 6.15 2.90; C -0.53 5.75 2.01; C 5.71 1.14 1.88; C 6.74 0.06 1.90; C 6.27 -1.19 1.44; C 3.28 2.88 1.85; C 2.49 3.58 2.90; C 3.02 4.02 4.05; C -2.50 9.30 2.00; C -1.97 8.68 3.24; C -2.74 8.35 4.29; C 9.17 2.91 2.00; C 8.70 3.46 3.30; C 7.89 2.84 4.17; C 4.22 8.49 4.40; C 4.49 8.06 3.17; C 3.46 7.99 2.09; C 10.73 0.32 1.95; C 11.58 0.99 2.96; C 11.20 1.32 4.20"}}], "denser_layers": "The search stopped once further copies bound over 3.5 eV more weakly than a lone one on PET-MAD. The last rows may lie past any real saturation.", "unevenness": "In rev-vdW-DF2 these counts lie above patches of a thinner and a denser layer: 7 (0.26 eV a cell). Either the copies gather into islands, or the denser layer rebuilds the face, or the cell or the search missed a lower arrangement.", "whether_the_methods_agree_on_further_copies": {"margin_eV": 0.05, "on_each_member's_sign": {"agree": 6, "disagree": 0}, "on_each_pair's_order": {"agree": 14, "disagree": 1}}, "doubts": ["Some of these results are doubtful; see the notes after them."], "notes_on_the_results": {"doubts": ["With 2 in the cell, atoms of the slab move by up to 1.2 Å, which the listed structures don't show. So those energies include a lifting of atoms or a rebuilding of the face, which wasn't searched for itself. They can lie several eV a cell above the lowest, so no further copy's energy is listed between such a row and the next."]}, "run_times": ["a search for a fragment's layers with the learned potential PET-MAD (144 atoms): 6,457 s on 16 vCPUs (Intel Xeon).", "anneals by molecular dynamics, and relaxations with a learned potential, and not DFT, 8 runs (88 to 144 atoms): 89 to 136 s each on one shared H100.", "relaxations with a learned potential, and not DFT, 8 runs (88 to 144 atoms): 1 to 2 s each on one shared H100.", "rev-vdW-DF2 relaxation of a slab in our DFT code, 31 runs (80 to 144 atoms): 40 to 895 s each on 16 vCPUs (AMD EPYC, Intel Xeon).", "rev-vdW-DF2 single point on a slab in our DFT code, with a search for lower electronic states, 10 runs (80 to 144 atoms): 38 to 906 s each on 16 vCPUs (AMD EPYC, Intel Xeon).", "r²SCAN+rVV10 single point on a slab in our DFT code, with a search for lower electronic states, 9 runs (80 to 144 atoms): 112 to 493 s each on 16 vCPUs (AMD EPYC, Intel Xeon).", "optB88-vdW single point on a slab in our DFT code, with a search for lower electronic states, 9 runs (80 to 144 atoms): 35 to 215 s each on 16 vCPUs (AMD EPYC, Intel Xeon).", "RPBE single point on a slab in our DFT code, with a search for lower electronic states, 9 runs (80 to 144 atoms): 28 to 163 s each on 16 vCPUs (AMD EPYC, Intel Xeon)."]}